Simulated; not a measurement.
{"material": "amorphous SiO₂/largely crystalline HfO₂ with an oxide layer of 75% Ca and 25% Zr", "family": "dipole layers between amorphous silica and largely crystalline hafnia", "design": {"dopant": "Ca", "codopant": "Zr", "share": 25}, "added_cations_1e14_per_cm2": {"Ca": 5.44, "Zr": 1.81}, "method": "Learned potentials made this structure. NEP89 quenched the two films, and PET-MAD relaxed them, and then, with every mass set to 25 u, melted the middle of the stack at 5000 K, held it at 3200 K for 4.5 ps, cooled it to 1400 K in 9 ps and then to 100 K, and relaxed it. r²SCAN at 500 eV (PAW, Γ point, dipole correction) then relaxed it for up to 12 steps, towards 0.12 eV/Å. Atoms tagged 0 stayed where the potentials put them, and those tagged 2 moved as one body. The undoped stacks' and crystalline oxides' values were calculated beforehand in the DFT code, with the same PAW files. A threshold shift is the vacuum step of a blank, which is the same stack with a layer of HfO₂, less this stack's.", "check_against_measurements": "This method missed its check: for six elements, differences between mean shifts were 0.32 V off, where 0.25 was allowed and predicting no change gives 0.44. That supports a large change's direction, and not its size. The other quantities are unchecked. No measured shift was compared for Ca. No measured shift was compared for Zr.", "limits": "There is no silicon channel, gate metal or fixed charge, and the layer was put at the interface by hand. The potentials have no explicit long-range electrostatics. PET-MAD's energies favour large dipoles more than r²SCAN's do, so it probably exaggerates differences between layers. The slab's free faces can set its gap. The melt's height is fixed by an assumed volume for each oxide, which the added thickness mostly repeats.", "note": "This is one small glass. Its step scatters from glass to glass by 0.6 to 1.2 V, depending on the layer, so only the mean of many is a prediction. A state's shares are as the DFT code divides it among the atoms, and another division would give other shares.", "zero_of_the_shifts": "The blank only adds HfO₂ to HfO₂, which should shift nothing, yet its vacuum step lies 0.26 ± 0.05 V from that of the stack with no layer, for an unknown cause. So the zero of these shifts is unsure by about that much, and those from the blank were mostly more negative than the measured ones.", "threshold_shift_of_all_cells_V": {"mean": -0.646, "standard_error": 0.07, "cells": 127, "mean_from_the_stack_with_no_layer": -0.382}, "r2SCAN": {"vacuum_step_hafnia_less_silica_eV": -0.413, "slab_gap_eV": 4.397, "highest_filled_state_shares": {"O": 0.96, "Si": 0.01, "Hf": 0.02, "Zr": 0.01, "Ca": 0.01}, "lowest_empty_state_shares": {"O": 0.42, "Si": 0.0, "Hf": 0.56, "Zr": 0.0, "Ca": 0.02}, "threshold_shift_V": -0.555, "largest_force_left_eV_per_angstrom": 0.076, "dopants": {"Ca": {"effective_coordination_number": 4.65, "oxygen_bond_angstrom": 2.343, "share_of_its_oxygens_on_Si": 0.37, "share_of_its_oxygens_on_Hf": 0.81}, "Zr": {"effective_coordination_number": 4.69, "oxygen_bond_angstrom": 2.036, "share_of_its_oxygens_on_Si": 0.7, "share_of_its_oxygens_on_Hf": 0.4}}, "Si_O_Si_bridges": 40, "oxygens_on_one_Si": 16, "O_O_bonds": 0}, "structure_from_the_learned_potentials": {"cell_angstrom": [10.5, 10.5, 29.0], "elements": "O O O Si O O Si O O Si Si Si O O Si Si O Si O Si O Si Si Si O O Si O Si O O O Si Si O O Si O O Si O O Si O O O O O O O O O O Si O Si Si O O Si O O O O O O O O Si O O O O Hf Hf O O O O O O O O Hf Hf O O Hf O O O Hf O O O O Hf Hf O O O O Hf O Hf O O O Hf O Hf Hf O O O O O Hf Hf Hf O O O Hf Hf O O Hf O Hf O O O Hf O Hf O O O O Hf O Hf O Zr O Ca Ca O Ca Zr O O Ca Ca Ca O O O O O O", "tags": "011011110011110001000010000011011101011110111101000011001110011110001010212112212221211212111111112222111222212212111221122122111222221121122211111111111111111111", "positions_angstrom": [[9.99, 1.163, 5.588], [7.125, 1.269, 11.032], [4.161, 10.488, 14.18], [6.334, 0.602, 7.378], [10.324, 8.491, 9.565], [0.784, 2.604, 15.298], [1.766, 3.473, 14.346], [10.348, 9.363, 12.055], [8.33, 4.993, 8.081], [7.31, 4.896, 9.345], [0.324, 1.822, 9.528], [4.533, 8.671, 10.114], [6.991, 6.111, 13.592], [0.109, 3.134, 10.446], [10.016, 8.405, 7.969], [2.273, 7.023, 7.198], [2.165, 5.665, 6.3], [5.602, 5.437, 14.006], [5.89, 4.426, 8.664], [10.462, 2.546, 6.378], [2.137, 4.033, 8.37], [7.879, 7.685, 6.155], [5.005, 5.844, 11.075], [8.198, 4.75, 6.464], [9.816, 9.944, 7.468], [5.176, 10.099, 6.826], [4.969, 8.501, 7.048], [7.59, 0.715, 6.36], [7.572, 2.762, 11.53], [6.543, 5.927, 10.442], [8.616, 7.689, 7.593], [6.167, 3.367, 12.074], [0.377, 4.305, 11.537], [9.698, 9.592, 10.627], [2.608, 6.528, 8.723], [7.952, 3.699, 10.239], [9.007, 10.452, 6.143], [1.494, 5.285, 10.765], [3.979, 4.874, 10.251], [6.955, 10.354, 10.341], [4.019, 1.419, 11.399], [3.49, 7.952, 6.604], [5.51, 0.206, 15.114], [8.116, 9.307, 10.715], [9.838, 0.638, 10.075], [2.666, 8.312, 14.14], [8.546, 9.016, 5.391], [0.996, 3.574, 12.862], [6.987, 0.029, 8.743], [0.841, 7.789, 7.248], [8.214, 6.169, 5.621], [1.482, 3.083, 6.017], [4.301, 7.34, 11.001], [2.644, 9.926, 13.984], [6.249, 7.796, 6.31], [5.566, 3.624, 7.266], [2.558, 5.12, 9.534], [4.71, 5.476, 12.637], [1.793, 1.222, 9.97], [2.477, 4.132, 6.785], [10.492, 2.224, 7.96], [8.672, 2.574, 12.685], [5.614, 9.614, 10.83], [3.159, 9.544, 10.146], [3.169, 2.742, 13.984], [5.664, 2.043, 7.578], [4.088, 3.887, 6.637], [4.992, 8.235, 8.637], [2.834, 0.446, 10.963], [6.736, 4.058, 6.217], [9.693, 5.324, 11.892], [9.41, 3.754, 6.034], [3.592, 0.554, 21.595], [8.912, 0.274, 19.399], [2.18, 5.811, 22.08], [7.748, 0.088, 17.712], [2.436, 9.173, 19.934], [8.8, 2.312, 23.559], [8.802, 9.308, 23.56], [0.41, 6.675, 16.763], [1.065, 0.561, 21.794], [6.316, 4.062, 21.795], [0.743, 9.312, 23.606], [5.204, 4.334, 16.652], [10.096, 0.56, 23.187], [9.048, 4.894, 15.034], [2.731, 5.822, 19.856], [2.181, 9.31, 22.08], [9.191, 4.589, 18.136], [8.801, 5.812, 23.562], [0.547, 6.812, 13.85], [7.324, 4.125, 18.856], [4.596, 2.09, 19.289], [9.127, 0.707, 15.203], [5.372, 4.672, 18.875], [6.408, 9.407, 15.436], [3.788, 7.613, 19.362], [8.5, 9.451, 16.046], [8.844, 7.555, 21.602], [3.551, 9.308, 23.553], [8.844, 0.556, 21.604], [0.742, 2.312, 23.608], [1.832, 6.771, 15.38], [2.125, 2.465, 19.94], [0.567, 0.928, 16.541], [6.317, 0.563, 21.794], [3.591, 4.058, 21.596], [1.063, 4.061, 21.792], [4.844, 7.561, 23.181], [8.751, 7.656, 15.082], [7.432, 9.312, 22.087], [2.179, 2.312, 22.079], [7.247, 9.58, 20.07], [5.99, 2.311, 23.608], [2.098, 0.446, 17.692], [10.151, 1.514, 18.382], [7.575, 2.232, 19.754], [4.844, 0.56, 23.18], [10.096, 4.06, 23.186], [3.136, 0.571, 19.354], [6.581, 2.906, 17.261], [1.066, 7.56, 21.794], [6.317, 7.562, 21.796], [3.589, 3.947, 19.36], [4.844, 4.06, 23.181], [5.991, 5.81, 23.609], [8.102, 7.788, 17.505], [7.74, 7.76, 19.454], [4.807, 6.05, 15.316], [7.431, 2.312, 22.086], [3.549, 2.309, 23.55], [3.551, 5.812, 23.551], [0.744, 5.81, 23.606], [10.096, 7.56, 23.186], [6.259, 1.256, 14.113], [8.945, 6.034, 16.694], [3.593, 7.556, 21.595], [9.626, 8.965, 19.419], [7.624, 5.813, 20.004], [8.841, 4.059, 21.604], [7.431, 5.812, 22.088], [5.99, 9.313, 23.608], [5.99, 1.039, 18.242], [5.711, 7.527, 18.982], [9.025, 6.243, 13.612], [2.131, 4.918, 14.952], [0.962, 8.427, 18.249], [5.624, 7.646, 16.711], [5.735, 3.885, 14.624], [7.931, 2.737, 14.905], [4.837, 2.267, 13.044], [3.141, 7.542, 17.478], [4.726, 10.045, 18.772], [0.011, 3.421, 19.564], [1.508, 7.777, 12.061], [10.332, 0.989, 13.256], [2.252, 10.321, 12.39], [6.918, 5.471, 17.012], [1.48, 0.112, 14.81], [10.336, 9.571, 16.783], [3.402, 3.962, 17.386], [5.087, 0.932, 16.47]]}, "structure_after_r2SCAN": {"cell_angstrom": [10.5, 10.5, 29.0], "elements": "O O O Si O O Si O O Si Si Si O O Si Si O Si O Si O Si Si Si O O Si O Si O O O Si Si O O Si O O Si O O Si O O O O O O O O O O Si O Si Si O O Si O O O O O O O O Si O O O O Hf Hf O O O O O O O O Hf Hf O O Hf O O O Hf O O O O Hf Hf O O O O Hf O Hf O O O Hf O Hf Hf O O O O O Hf Hf Hf O O O Hf Hf O O Hf O Hf O O O Hf O Hf O O O O Hf O Hf O Zr O Ca Ca O Ca Zr O O Ca Ca Ca O O O O O O", "tags": "011011110011110001000010000011011101011110111101000011001110011110001010212112212221211212111111112222111222212212111221122122111222221121122211111111111111111111", "positions_angstrom": [[9.99, 1.163, 5.588], [7.202, 1.28, 11.032], [4.201, 10.738, 14.03], [6.334, 0.602, 7.378], [10.349, 8.5, 9.554], [0.775, 2.949, 15.254], [1.776, 3.732, 14.262], [10.39, 9.386, 12.04], [8.33, 4.993, 8.081], [7.31, 4.896, 9.345], [0.359, 1.867, 9.513], [4.566, 8.734, 10.095], [6.994, 6.351, 13.412], [0.112, 3.164, 10.432], [10.016, 8.405, 7.969], [2.273, 7.023, 7.198], [2.165, 5.665, 6.3], [5.65, 5.617, 13.85], [5.89, 4.426, 8.664], [10.462, 2.546, 6.378], [2.137, 4.033, 8.37], [7.879, 7.685, 6.155], [5.008, 5.902, 10.987], [8.198, 4.75, 6.464], [9.816, 9.944, 7.468], [5.176, 10.099, 6.826], [4.969, 8.501, 7.048], [7.59, 0.715, 6.36], [7.578, 2.809, 11.483], [6.553, 5.985, 10.376], [8.616, 7.689, 7.593], [6.163, 3.448, 11.918], [0.347, 4.398, 11.469], [9.746, 9.608, 10.618], [2.608, 6.528, 8.723], [7.991, 3.697, 10.175], [9.007, 10.452, 6.143], [1.512, 5.32, 10.727], [4.001, 4.901, 10.19], [6.995, 10.373, 10.346], [4.079, 1.564, 11.297], [3.49, 7.952, 6.604], [5.566, 0.385, 14.985], [8.163, 9.326, 10.69], [9.921, 0.663, 10.103], [2.692, 8.556, 14.065], [8.546, 9.016, 5.391], [0.973, 3.707, 12.798], [6.987, 0.029, 8.743], [0.841, 7.789, 7.248], [8.214, 6.169, 5.621], [1.482, 3.083, 6.017], [4.275, 7.397, 10.952], [2.681, 10.157, 13.842], [6.249, 7.796, 6.31], [5.566, 3.624, 7.266], [2.566, 5.126, 9.517], [4.705, 5.53, 12.531], [1.862, 1.325, 9.852], [2.477, 4.132, 6.785], [10.492, 2.224, 7.96], [8.687, 2.722, 12.624], [5.664, 9.622, 10.851], [3.253, 9.681, 10.019], [3.167, 2.963, 13.918], [5.664, 2.043, 7.578], [4.088, 3.887, 6.637], [4.992, 8.235, 8.637], [2.919, 0.578, 10.841], [6.736, 4.058, 6.217], [9.678, 5.454, 11.736], [9.41, 3.754, 6.034], [3.515, 1.0, 21.266], [8.911, 0.676, 19.112], [2.102, 6.256, 21.751], [7.794, 0.449, 17.4], [2.23, 9.638, 19.609], [8.723, 2.758, 23.231], [8.725, 9.754, 23.232], [0.398, 6.844, 16.636], [0.987, 1.007, 21.466], [6.238, 4.508, 21.466], [0.665, 9.758, 23.278], [5.165, 4.536, 16.451], [10.019, 1.006, 22.858], [9.071, 5.143, 14.809], [2.613, 6.273, 19.532], [2.103, 9.756, 21.752], [9.132, 4.844, 17.886], [8.724, 6.258, 23.233], [0.572, 7.03, 13.739], [7.269, 4.458, 18.603], [4.536, 2.427, 18.969], [9.215, 0.929, 14.973], [5.31, 5.019, 18.575], [6.507, 9.591, 15.152], [3.775, 8.234, 19.0], [8.585, 9.721, 15.844], [8.766, 8.001, 21.274], [3.473, 9.754, 23.224], [8.767, 1.002, 21.275], [0.665, 2.758, 23.279], [1.871, 7.025, 15.319], [2.073, 2.907, 19.63], [0.604, 1.202, 16.321], [6.239, 1.009, 21.466], [3.514, 4.504, 21.268], [0.986, 4.506, 21.463], [4.767, 8.007, 22.853], [8.787, 7.901, 14.883], [7.355, 9.758, 21.759], [2.101, 2.758, 21.751], [7.117, 10.081, 19.686], [5.913, 2.757, 23.28], [2.259, 0.967, 17.29], [10.213, 1.849, 18.148], [7.525, 2.564, 19.492], [4.766, 1.006, 22.852], [10.019, 4.506, 22.857], [3.006, 1.028, 19.062], [6.528, 3.13, 17.085], [0.988, 8.006, 21.465], [6.24, 8.008, 21.468], [3.498, 4.421, 19.075], [4.767, 4.506, 22.852], [5.913, 6.256, 23.28], [8.125, 8.055, 17.272], [7.649, 8.174, 19.178], [4.809, 6.24, 15.118], [7.353, 2.758, 21.758], [3.472, 2.755, 23.222], [3.474, 6.258, 23.223], [0.666, 6.256, 23.278], [10.019, 8.006, 22.857], [6.285, 1.514, 14.062], [8.932, 6.28, 16.451], [3.516, 8.002, 21.267], [9.51, 9.34, 19.202], [7.551, 6.225, 19.676], [8.764, 4.505, 21.275], [7.354, 6.257, 21.76], [5.913, 9.759, 23.279], [5.973, 1.212, 18.2], [5.673, 7.923, 18.601], [9.067, 6.512, 13.41], [2.177, 5.204, 14.755], [0.777, 8.491, 18.189], [5.77, 7.813, 16.366], [5.802, 4.078, 14.455], [7.995, 2.959, 14.846], [4.828, 2.454, 12.984], [3.04, 7.913, 17.168], [4.567, 10.279, 18.74], [0.001, 3.823, 19.261], [1.621, 7.891, 12.012], [10.362, 1.18, 13.032], [2.307, 10.429, 12.228], [6.918, 5.704, 16.753], [1.505, 0.429, 14.569], [10.419, 9.804, 16.626], [3.319, 4.312, 17.118], [5.138, 0.937, 16.412]]}, "run_times": ["melt and quench of 2 cells with the learned potential PET-MAD, 64 runs (162 atoms): 1,955 to 5,903 s each on 4 vCPUs (AMD EPYC, Intel Xeon).", "r²SCAN relaxation, 127 runs (162 atoms): 81 to 926 s each on 16 vCPUs (AMD EPYC, Intel Xeon).", "HSE06 single point, 4 runs (162 atoms): 489 to 983 s each on 16 vCPUs (AMD EPYC, Intel Xeon)."]}